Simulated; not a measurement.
{"formula": "NaCr5Se8", "space_group": "C2/m", "property": "refractive index and optical absorption", "method": {"name": "r²SCAN by independent particles, moved to HSE06's gap, without excitons, local fields, phonons or spin–orbit coupling", "program": "dft", "known_error": "We have no test on magnets, and in our tests on 54 other crystals with direct gaps over 1.2 eV, it missed the refractive index measured below the gap by 3% on average."}, "notes": ["In a magnet one shift for all transitions is crude, and those within an ion's own shell, which colour many such crystals, are missing.", "HSE06 can open a false gap in a magnetic chalcogenide, pnictide or intermetallic compound of V, Cr, Fe, Co or Ni that is really a metal, or make a real gap far too wide: in one of our tests three times the measured one.", "The onsets share the error of HSE06's gap. In our tests on 44 magnetic insulators of 3d metals, HSE06 missed the measured gap, mostly an edge of absorption, by 0.7 eV on average, and was usually too wide.", "Coordinates of k are in the reciprocal axes of the conventional cell.", "The remaining notes are on the crystal's structure and ground state.", "r²SCAN can choose the wrong magnetic order, or give one to a crystal that really has none."], "caution": "The crystal's structure or ground state is in some doubt; see the notes after the results.", "structure": {"cell": {"a": 19.059, "b": 3.664, "c": 8.987, "beta": 106.44}, "sites": [["Na", "2a", 0, 0, 0], ["Cr", "2d", 0, 0.5, 0.5], ["Cr", "4i", 0.1561, 0, 0.4664], ["Cr", "4i", 0.2044, 0, 0.8338], ["Se", "4i", 0.0774, 0, 0.6475], ["Se", "4i", 0.2629, 0, 0.3469], ["Se", "4i", 0.3303, 0, 0.0119], ["Se", "4i", 0.4211, 0, 0.6892]], "relaxed_in": "r²SCAN", "starting_structure": "a calculated one from the Materials Project"}, "values": {"refractive_index_at_long_wavelengths": 3.38, "electronic_permittivity": 11.5, "refractive_index_at_589_nm": 3.2, "refractive_index_at_589_nm_by_polarisation": {"at 19° from c": 2.68, "along b": 3.24, "at 36° from a": 3.62}, "birefringence_at_long_wavelengths": 0.221, "birefringence_at_589_nm": 0.934, "abbe_number": null, "onset_of_direct_absorption_at_1_per_μm_eV": 1.08, "onset_above_band_gap_eV": 0.28, "onset_of_direct_absorption_at_10_per_μm_eV": 1.32, "direct_absorption_at_589_nm_per_μm": 29, "efficiency_of_an_ideal_solar_cell_0.5_μm_thick_by_direct_absorption_percent": 21.0}, "ground_state": {"method": "r²SCAN", "program": "dft", "energy_above_hull_meV_per_atom": 15, "magnetic_order": "ferromagnetic"}, "notes_on_the_results": {"notes": ["Every transition is moved up by 0.38 eV, which makes the least direct gap 1.08 eV, as in HSE06. The band gap in HSE06 is 0.80 eV, and without phonons nothing is absorbed between the two.", "The transition across r²SCAN's least direct gap, at a point near k = (0.03, 0.13, 0.15), is weak: its Kane energy 2|p|²/m is 0.34 eV, as a mean over polarisations. The first transition at that point whose mean Kane energy is 1 eV or more lies 1.65 eV higher.", "Some polarisation reaches 1 per μm at 1.08 eV, and at 1.20 eV all of them do, a spread of 0.12 eV. The first polarisation lies along b and the last perpendicular to the bc plane, 90° apart.", "Up to 8 eV, the mean ε₂, smoothed, has peaks of 9.5 at 1.9 eV, 9.3 at 3.0 eV and 9.1 at 3.8 eV.", "Light of 589 nm lies above the direct gap, so the index there is the real part of a complex one, which we haven't tested and which can change fast with the wavelength. The mean index doesn't rise from 656 nm to 486, where it is 3.60 and 3.20, so it has no Abbe number.", "Sunlight (AM1.5G) offers 54.3 mA/cm² above the band gap of 0.80 eV, of which a film 500 nm thick on a mirror, with no reflection at its front, absorbs 44.3 by direct transitions. With only the radiative loss of a perfect absorber with that gap, a film's efficiency would be 21.0%.", "The remaining notes are on the crystal's structure and ground state.", "Without a U, the gap in r²SCAN of a compound with moments on an open d shell can be several times too narrow."]}, "run_times": {"this_property": ["HSE06 single point with band energies (14 atoms, 36 k-points, bands at 8 k-points, spin-polarised): 94 s on 16 vCPUs (AMD EPYC).", "PBEsol+U single point, 6 runs (14 atoms, 10 k-points, spin-polarised): 12 to 21 s each on 4 vCPUs, summing to 91 s.", "PBEsol+U search for the lowest filling of the orbitals (14 atoms, 10 k-points, spin-polarised, light settings): 14 s on 4 vCPUs (AMD EPYC).", "HSE06 single point with band energies (14 atoms, 36 k-points, bands at 8 k-points, spin-polarised): 8.3 min on 16 vCPUs (AMD EPYC).", "r²SCAN single point with independent-particle optics, 2 runs (14 atoms, 150 k-points, spin-polarised): 67 s (1 k-point for the optics, 46 empty bands) and 14 min (83 empty bands) on 16 vCPUs (AMD EPYC).", "Together these used 6.9 vCPU-hours."]}}